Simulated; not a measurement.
{"material": "AlN with Y on 33.3% of the cation sites, as a (0001) film at +3% biaxial strain", "series": ["AlN with 16 X on cation sites, in a cell of 48 formula units, as a film at +3% strain: the element X changes", "AlN with n Y on cation sites, in a cell of 48 formula units, as a film at +3% strain: the number n changes", "AlN with 16 Y on cation sites, in a cell of 48 formula units, as a film: the strain changes"], "method": "Plane-wave PAW DFT in our DFT code, with static nuclei, in a neutral periodic cell of 48 formula units, Al32Y16N48. Structures were searched with the learned potential PET-MAD, which also proposed the steps, and relaxed on r²SCAN+rVV10's forces at the k-point (¼, ¼, ¼). Values in r²SCAN, PBEsol and LDA are each relaxed again in that functional, on its own lattice, and HSE06's are single points on the r²SCAN+rVV10 structures. Energies, gaps and charges are taken on four k-points that include Γ, after a search for lower electronic states, which also tries spin in the main method, and in the others if the gap is narrow. A gap is between the last filled and the first empty level there, a defect's included. The smooth cutoff is centred at 570 eV, or 510 eV in HSE06. The film is a bulk cell with no surfaces, whose plane is held at this strain from the same composition's stress-free wurtzite phase (positive is tensile). Its height is free. The cations are in one fixed quasi-random arrangement. Coordinations are Hoppe's effective ones, with their weighted bond lengths. The layered structure is the wurtzite's own cell, relaxed with each column's mean buckling held at zero, so it needn't be a minimum. Two cells' levels are lined up by the mean electrostatic potential at their N atoms. There is no vibrational, surface or interface energy.", "known_errors": ["The checks against measurements give mean differences, for r²SCAN+rVV10 unless another method is named. Our marks were set beforehand. A value's is in brackets, and changes between compositions or stresses have to be within 50% of their size, with 80% going the right way.", "The lattice constant a, against AlScN and GaScN films: 0.8% off on 13 values (mark 1%); the changes are 31% off; 9 of 9 go the right way. This met our marks.", "The ratio c/a, against AlScN, AlBN, GaScN and ZnMgO films: 0.9% off on 20 values (mark 1.5%); the changes are 33% off; 12 of 12 go the right way. This met our marks.", "The HSE06 gap, against AlScN, AlBN, AlYN and ZnMgO films: 12% off on 13 values (mark 10%); the changes are 39% off; 7 of 8 go the right way. This missed our marks.", "The dopant's share past which rock salt is lower than wurtzite, against where it first appears in films: 33% off on 4 values (mark 25%). This missed our marks. It's 49% against 35 to 40% in AlScN, 37% against 58% in ZnMgO, and 19% against 30% in AlCrN.", "Other dopants weren't checked, nor the effects of vacancies or strain.", "VASP's r²SCAN+rVV10 differs by 1% on 7 energies (of 339 meV per formula unit on average).", "In undoped crystals, on 33 energies (of 350 meV per formula unit on average), the differences from the RPA are 3% for r²SCAN+rVV10, 5% for r²SCAN, 9% for PBEsol, 6% for LDA and 4% for HSE06.", "A doped cell's stress-free phases are searched twice, the second time harder. So a lower form may remain.", "Another quasi-random arrangement of the dopants changed 36 energies between phases by 5% on average, and 27 meV per formula unit at most."], "energy_over_the_wurtzite_phase_meV_per_formula_unit": {"layered hexagonal (held flat)": {"r²SCAN+rVV10": 193.5, "r²SCAN": 198.5, "PBEsol": 155.8, "LDA": 158.8, "HSE06": 187.9, "methods_agree_on_the_sign": "yes"}}, "lowest_of_these": {"r²SCAN+rVV10": "wurtzite", "r²SCAN": "wurtzite", "PBEsol": "wurtzite", "LDA": "wurtzite", "HSE06": "wurtzite"}, "changes": {"from": "AlN with Y on 33.3% of the cation sites, as a (0001) film at 0% biaxial strain", "the layered hexagonal (held flat) phase's energy over the wurtzite phase's, in meV per formula unit": {"r²SCAN+rVV10": -141.1, "r²SCAN": -136.4, "PBEsol": -141.0, "LDA": -147.4, "HSE06": -137.8, "methods_agree_on_the_sign": "yes"}, "the wurtzite phase's gap, in eV": {"r²SCAN+rVV10": -0.25, "r²SCAN": -0.24, "PBEsol": -0.25, "LDA": -0.28, "HSE06": -0.24, "methods_agree_on_the_sign": "yes"}, "the wurtzite phase's last filled and first empty levels, in eV": {"HSE06": [0.1, -0.14]}}, "phases": {"wurtzite": {"search": "PET-MAD relaxed 17 starts, of which 16 kept this phase, and r²SCAN+rVV10 refined 1.", "r²SCAN+rVV10": {"a_A": 3.446, "c_A": 5.005, "c_over_a": 1.452, "mean_u": 0.408, "least_and_most_buckling_of_a_column_A": [0.12, 0.64], "volume_per_cation_site_A3": 25.74, "by_element": {"Al": {"coordination": 3.9, "bond_A": 1.944, "bader_charge_e": 2.48}, "Y": {"coordination": 4.3, "bond_A": 2.263, "bader_charge_e": 1.98}, "N": {"coordination": 3.4, "bond_A": 1.994, "bader_charge_e": -2.31}}, "mean_stress_in_the_plane_GPa": 7.3}, "r²SCAN": {"a_A": 3.451, "c_A": 5.02}, "PBEsol": {"a_A": 3.451, "c_A": 4.974}, "LDA": {"a_A": 3.424, "c_A": 4.93}, "gap_eV": {"r²SCAN+rVV10": 2.91, "r²SCAN": 2.95, "PBEsol": 2.43, "LDA": 2.4, "HSE06": 3.67}}, "layered hexagonal (held flat)": {"r²SCAN+rVV10": {"a_A": 3.446, "c_A": 4.676, "c_over_a": 1.357, "mean_u": 0.5, "least_and_most_buckling_of_a_column_A": [0.0, 0.0], "volume_per_cation_site_A3": 24.04, "by_element": {"Al": {"coordination": 3.7, "bond_A": 1.924, "bader_charge_e": 2.49}, "Y": {"coordination": 4.5, "bond_A": 2.228, "bader_charge_e": 1.95}, "N": {"coordination": 3.4, "bond_A": 1.977, "bader_charge_e": -2.31}}, "mean_stress_in_the_plane_GPa": -6.4}, "r²SCAN": {"a_A": 3.451, "c_A": 4.703}, "PBEsol": {"a_A": 3.451, "c_A": 4.628}, "LDA": {"a_A": 3.424, "c_A": 4.584}, "gap_eV": {"r²SCAN+rVV10": 1.82, "r²SCAN": 1.9, "PBEsol": 1.35, "LDA": 1.28, "HSE06": 2.49}, "last_filled_and_first_empty_levels'_shifts_from_the_wurtzite_phase_eV": {"HSE06": [0.87, -0.31]}}}, "r²SCAN+rVV10_structure_of_the_wurtzite_phase": {"cell_A": [[10.338, 0.0, 0.0], [0.0, 11.938, 0.0], [0.0, 0.0, 10.011]], "fractional_positions": {"Al": "0.9984 0.0169 0.0011; 0.1657 0.2398 0.0025; 0.9954 0.1565 0.2523; 0.9922 0.0132 0.5063; 0.1403 0.2572 0.5040; 0.9918 0.1732 0.7544; 0.1598 0.4104 0.7543; 0.9874 0.6754 0.2653; 0.1463 0.9285 0.2610; 0.9847 0.4933 0.5168; 0.9902 0.6729 0.7432; 0.1544 0.9252 0.7550; 0.3288 0.1681 0.2703; 0.5107 0.4058 0.2691; 0.5185 0.2464 0.4901; 0.3435 0.4939 0.0107; 0.5061 0.7436 0.9984; 0.5218 0.9192 0.2648; 0.5226 0.7500 0.5109; 0.5123 0.9056 0.7463; 0.8310 0.2434 0.9961; 0.6776 0.1548 0.2673; 0.6803 0.9955 0.5082; 0.8334 0.2476 0.5100; 0.6771 0.1637 0.7426; 0.8276 0.4102 0.7494; 0.6534 0.4948 0.9982; 0.8411 0.9222 0.2667; 0.6832 0.5022 0.5118; 0.8269 0.7498 0.5135; 0.6753 0.6660 0.7523; 0.8444 0.9278 0.7426", "Y": "0.1550 0.4084 0.2284; 0.9905 0.4965 0.9712; 0.1536 0.7594 0.9974; 0.1498 0.7598 0.4907; 0.3374 0.9963 0.0000; 0.5045 0.2559 0.0114; 0.3410 0.9951 0.4827; 0.3261 0.1668 0.7256; 0.5089 0.4144 0.7305; 0.3420 0.6766 0.2382; 0.3268 0.4896 0.4804; 0.3358 0.6709 0.7426; 0.6743 0.0014 0.9909; 0.8292 0.4071 0.2460; 0.8276 0.7631 0.9846; 0.6751 0.6660 0.2440", "N": "0.9940 0.0035 0.1965; 0.1627 0.2197 0.1953; 0.9887 0.1696 0.4452; 0.1280 0.4099 0.4509; 0.0010 0.0139 0.6946; 0.1343 0.2606 0.6939; 0.9985 0.1761 0.9462; 0.1853 0.4036 0.9636; 0.9876 0.5296 0.1931; 0.1456 0.7664 0.2343; 0.9704 0.6528 0.4612; 0.1397 0.9409 0.4453; 0.9949 0.4970 0.7157; 0.1435 0.7649 0.7192; 0.9914 0.6700 0.9265; 0.1455 0.9392 0.9438; 0.3434 0.0024 0.2377; 0.5054 0.2406 0.2415; 0.3236 0.1922 0.4634; 0.5310 0.4098 0.4627; 0.3352 0.9734 0.7134; 0.5243 0.2329 0.6826; 0.3224 0.1745 0.9483; 0.4953 0.4312 0.9499; 0.3531 0.4819 0.2192; 0.5129 0.7768 0.1856; 0.3547 0.6823 0.4726; 0.5361 0.9041 0.4530; 0.3085 0.4873 0.7004; 0.5303 0.7517 0.6973; 0.3442 0.6562 0.9836; 0.5087 0.8901 0.9317; 0.6762 0.0000 0.2197; 0.8329 0.2227 0.1889; 0.6797 0.1592 0.4560; 0.8307 0.4104 0.4716; 0.6750 0.9991 0.7021; 0.8335 0.2486 0.6987; 0.6806 0.1753 0.9304; 0.8035 0.4013 0.9469; 0.6462 0.4836 0.1888; 0.8512 0.7710 0.2106; 0.6742 0.6629 0.4658; 0.8405 0.9180 0.4612; 0.6932 0.5126 0.6988; 0.8319 0.7578 0.7072; 0.6522 0.6516 0.9493; 0.8596 0.9387 0.9285"}}, "run_times": ["one phase's search with PET-MAD, and its r²SCAN+rVV10 relaxations in our DFT code (96 atoms): 172 s on 4 vCPUs (AMD EPYC).", "one phase's search with PET-MAD, and its r²SCAN+rVV10 relaxations in our DFT code (96 atoms): 146 s on 8 vCPUs (AMD EPYC).", "one phase's r²SCAN+rVV10 relaxations in our DFT code as a clamped film, with starts and steps from PET-MAD (96 atoms): 90 s on 8 vCPUs (AMD EPYC).", "one route's r²SCAN+rVV10 relaxations and elastic bands in our DFT code, with starts and steps from PET-MAD (96 atoms): 708 s on 8 vCPUs (AMD EPYC 9755).", "r²SCAN+rVV10 single points in our DFT code, with a search for lower electronic states and Bader charges (96 atoms): 465 s on 8 vCPUs (AMD EPYC 9755).", "the phases, bands and saddle relaxed again in r²SCAN, in our DFT code, with steps from PET-MAD (96 atoms): 636 s on 8 vCPUs (AMD EPYC 9755).", "r²SCAN single points in our DFT code, with a search for lower electronic states (96 atoms): 398 s on 8 vCPUs (AMD EPYC 9755).", "the phases, bands and saddle relaxed again in PBEsol, in our DFT code, with steps from PET-MAD (96 atoms): 531 s on 8 vCPUs (AMD EPYC 9755).", "PBEsol single points in our DFT code, with a search for lower electronic states (96 atoms): 74 s on 8 vCPUs (AMD EPYC 9755).", "the phases, bands and saddle relaxed again in LDA, in our DFT code, with steps from PET-MAD (96 atoms): 677 s on 8 vCPUs (AMD EPYC 9755).", "LDA single points in our DFT code, with a search for lower electronic states (96 atoms): 48 s on 8 vCPUs (AMD EPYC 9755).", "HSE06 single points in our DFT code, with a search for lower electronic states (96 atoms): 26 s on one H100."]}